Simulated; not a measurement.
{"molecule": "MoCp(OH)", "what": "How (cyclopentadienyl)(hydroxo)molybdenum ionises, takes up an electron and breaks into ions, in the gas", "formula": "C5H6MoO", "ligands": {"Cp": "cyclopentadienyl", "OH": "hydroxo"}, "about": "Each species is calculated as one molecule in vacuum, in its lowest form found. Molecules are chosen to fill series, and some have never been made.", "series": ["The ions of MCp(OH), in the gas", "The ions of Mo(OH)X, in the gas", "The ions of MoCpX, in the gas", "The ions of MoCpₙ(OH), in the gas", "The ions of MoCp₂₋ₙ(OH)ₙ, in the gas", "The ions of MoCp(OH)ₙ, in the gas", "Ions by the loss of Cp from MCp(OH), in the gas", "Ions by the loss of X from Mo(OH)X, in the gas", "Ions by the loss of Cp from MoCpX, in the gas", "Ions by the loss of Cp from MoCp(OH)ₙ, in the gas", "Ions by the loss of OH from MCp(OH), in the gas", "Ions by the loss of OH from Mo(OH)X, in the gas", "Ions by the loss of X from MoCpX, in the gas", "Ions by the loss of OH from MoCpₙ(OH), in the gas"], "method": {"program": "PySCF 2.15.1, with density fitting. Our own code converges most of its orbitals, by direct minimisation, moves the atoms, and does some of its sums in a faster order.", "structures": "Relaxed in ωB97X-D3(BJ) and def2-TZVP (def2-SVP on C and H past 12 atoms), with core potentials beyond Kr, and with diffuse s and p functions for an anion. Differences of its forces gave the harmonic vibrations. Hirshfeld's charges and spins rest on spherical, spin-restricted Hartree–Fock atoms in their ground configurations, with fractional fillings.", "search": "A neutral's shapes, conformers and spins were searched with the learned potential OrbMol-v2, and then with DFT. Each ion was relaxed in its likely spins, first in def2-SVP, from the neutral's structure, from forms that the potential proposed and, with up to 8 atoms, from stretched and bent ones. It's the lowest form that any start reached, even if its bonds changed. Other isomers weren't searched for, and may lie lower.", "energies": "Differences of single points on those structures, with all electrons and scalar relativity (X2C), in x2c-TZVPPall with diffuse s, p and d functions (on H, x2c-TZVPall with a diffuse s). Each electronic state is the lowest found in ωB97X-D3(BJ), and the other methods start from it. Open shells are unrestricted, and so is a singlet where that was found to lower it. The main method is ωB97M-V, whose VV10 term is added after convergence, and B2GP-PLYP is a double hybrid. Each species has the spin that is lowest in ωB97M-V, unless all three other functionals put another lower. PBE0, and r²SCAN more so, tend to spread a hole or an extra electron too widely, which makes such ions too stable. An anion counts only if it holds its electron, in ωB97M-V and at its own structure, since the energy of one that doesn't depends on the basis.", "CCSD(T)": "On BHandHLYP's determinant of the same state, in x2c-QZVPPall with diffuse s to f functions (on H, x2c-TZVPPall with diffuse s and p). The empty orbitals are cut to the natural ones with fillings over about 10⁻⁴, and MP2 adds the rest. The valence is correlated, with the outer core of groups 1 to 12 and the filled d shell of groups 13 and 14. It isn't extrapolated to a complete basis.", "shared_terms": "Every method's value includes the same spin–orbit shift, from two-component X2C with Boettger's screening, in a split-valence basis, with 30% exact and 70% non-collinear Slater exchange, whose spin part is scaled where a transition metal's spin would otherwise change. In tests that scaling itself lowered a state by up to 0.14 eV (2% of an ionisation energy), and which states had it isn't recorded. The shift can also miss much of a degenerate level's lowering, which matters most in small radicals of heavy metals. Adiabatic values and thresholds are for 0 K, with the same unscaled zero-point energies. Vertical ones have none. An affinity is positive where the anion lies below the neutral.", "neutrals_whose_search_was_refined_in_PBE0-D3(BJ)_in_dft": ["Cp", "OH"]}, "checks_against_measurements": ["On 24 measured vertical ionisation energies of transition metals' compounds (d⁰ and d¹⁰ halides and oxides, metallocenes and two carbonyls), ωB97M-V is off by a mean of 0.22 eV (2.3%), which passes the limit of 5% that was set beforehand, as do its trends. It had no case like this one, so this counts as unchecked.", "On 23 measured adiabatic ionisation energies of transition metals' compounds (small oxides, carbonyls, Cp compounds and three monofluorides), ωB97M-V is off by a mean of 0.22 eV (2.9%), which passes the limit of 5% that was set beforehand, as do its trends. It had no case like this one, so this counts as unchecked.", "On 36 measured adiabatic electron affinities of transition metals' compounds (mostly oxides and carbonyls, with only two halides), ωB97M-V is off by a mean of 0.20 eV (9.8%), which passes the limit of 12% that was set beforehand, as do its trends. It had no case like this one, so this counts as unchecked.", "On 14 measured vertical detachment energies (two thirds of them of metal halides' closed-shell anions), ωB97M-V is off by a mean of 0.13 eV (2.7%), but that is too few to judge. It gave no value for 1 more. Its mean signed error is -2.0%, and its largest is 0.22 eV. Its differences between related molecules are 17% off, and 5 of the 5 that are clearly not zero have the right sign. The other methods' mean errors are PBE0-D3(BJ) 11.1% on 14, r²SCAN-D4 15.0% on 14, B2GP-PLYP-D3(BJ) 5.4% on 14, CCSD(T) 1.2% on 14.", "On 16 measured thresholds of dissociative ionisation (of halomethanes, three hydrides and three carbonyls), ωB97M-V is off by a mean of 0.25 eV (2.1%), which passes the limit of 3% that was set beforehand, as do its trends. It had no case like this one, so this counts as unchecked.", "Vertical affinities and the other thresholds have no check of their own."], "check_of_the_search": "120 of these molecules, of up to 25 atoms, were drawn at random and calculated again from other starts, with twice the search. Of 63 main-group ones, 59 kept their ionisation energies and adiabatic affinity within 0.05 eV (about 0.5% of an ionisation energy), and in 1 a value changed by over 0.2 eV or only one search found the ion. Of 57 with a transition metal, 54 kept their ionisation energies and adiabatic affinity within 0.05 eV (about 0.5% of an ionisation energy), and in none a value changed by over 0.2 eV or only one search found the ion.", "check_in_a_second_code": "Psi4 1.11 repeated ωB97M-V's single points for 56 small molecules drawn at random, from its own first guess and with no search for the electronic state. Of 99 adiabatic ionisation energies and affinities, 88 agree within 0.02 eV (about 0.2% of an ionisation energy, or 1% of an affinity), and 9 differ by over 0.1 eV. In 8 of those Psi4's total energies are the higher, as they would be if it stopped in a higher state. The median difference is 0.3 meV. ", "doubts": ["Some of these results are doubtful; see the notes after them."], "ionisation": {"vertical_ionisation_energy": {"eV": {"ωB97M-V": 6.34, "PBE0-D3(BJ)": 6.23, "r²SCAN-D4": 6.21, "B2GP-PLYP-D3(BJ)": 6.32, "CCSD(T)": 6.35}, "agreement": "They agree on its sign, and span 0.14 eV (2% of ωB97M-V's).", "of_which_eV": {"spin–orbit": 0.0}}, "adiabatic_ionisation_energy": {"eV": {"ωB97M-V": 6.19, "PBE0-D3(BJ)": 6.07, "r²SCAN-D4": 6.05, "B2GP-PLYP-D3(BJ)": 6.15, "CCSD(T)": 6.18}, "agreement": "They agree on its sign, and span 0.14 eV (2% of ωB97M-V's).", "of_which_eV": {"zero-point": 0.06, "spin–orbit": 0.0}}, "the_ion's_relaxation_from_the_neutral's_structure_in_ωB97M-V_eV": -0.22, "the_orbital_that_is_emptied_in_ωB97M-V": {"percent_on": {"Mo 4d": 84, "C 2p": 15}, "rms_radius_Å": 1.4, "without_that_electron_it_is_a": "quartet"}}, "attachment": {"vertical_electron_affinity": {"eV": {"ωB97M-V": 0.25, "PBE0-D3(BJ)": 0.15, "r²SCAN-D4": 0.21, "B2GP-PLYP-D3(BJ)": -0.12, "CCSD(T)": 0.41}, "agreement": "They disagree on its sign, and span 0.53 eV (212% of ωB97M-V's).", "of_which_eV": {"spin–orbit": 0.0}}, "adiabatic_electron_affinity": {"eV": {"ωB97M-V": 0.32, "PBE0-D3(BJ)": 0.19, "r²SCAN-D4": 0.26, "B2GP-PLYP-D3(BJ)": -0.08, "CCSD(T)": 0.49}, "agreement": "They disagree on its sign, and span 0.57 eV (178% of ωB97M-V's).", "of_which_eV": {"zero-point": 0.04, "spin–orbit": 0.0}}, "anion's_vertical_detachment_energy": {"eV": {"ωB97M-V": 0.31, "PBE0-D3(BJ)": 0.19, "r²SCAN-D4": 0.25, "B2GP-PLYP-D3(BJ)": -0.09, "CCSD(T)": 0.48}, "agreement": "They disagree on its sign, and span 0.57 eV (184% of ωB97M-V's).", "of_which_eV": {"spin–orbit": 0.0}}, "the_ion's_relaxation_from_the_neutral's_structure_in_ωB97M-V_eV": -0.02, "the_extra_electron's_orbital_in_the_relaxed_anion_in_ωB97M-V": {"percent_on": {"Mo 4d": 54, "Mo 5s": 38}, "rms_radius_Å": 1.9, "without_that_electron_it_is_a": "triplet"}}, "breaking": {"a_threshold_is": "The least energy that an electron has to bring, for two parts at rest in their lowest forms. An ion can appear later than that, since no barrier or rate of breaking is calculated, and attachment happens only at the molecule's resonances, which aren't calculated either. A negative threshold means that the step gives out energy. To break a bond into neutrals or an ion pair, an electron usually has to excite the molecule first, which can take several eV more than the energy given. Only the breaks that are listed were calculated, and another, such as one within a ligand or the loss of H2 or HX, may need less.", "breaks": [{"parts": [{"species": "Mo(OH)", "name": "hydroxomolybdenum", "spins": {"Mo(OH)": "sextet", "Mo(OH)⁺": "quintet", "Mo(OH)⁻": "quintet"}, "in_ωB97M-V_eV": {"adiabatic ionisation energy": 7.39, "adiabatic electron affinity": 0.74}}, {"species": "Cp", "name": "cyclopentadienyl radical", "spins": {"Cp": "doublet", "Cp⁺": "triplet", "Cp⁻": "singlet"}, "in_ωB97M-V_eV": {"adiabatic ionisation energy": 8.32, "adiabatic electron affinity": 1.78}}], "thresholds": [{"bond dissociation energy at 0 K": "MoCp(OH) → Mo(OH) + Cp", "eV": {"ωB97M-V": 4.1, "PBE0-D3(BJ)": 3.96, "r²SCAN-D4": 3.78, "B2GP-PLYP-D3(BJ)": 4.36, "CCSD(T)": 4.26}, "agreement": "They agree on its sign, and span 0.58 eV (14% of ωB97M-V's).", "of_which_eV": {"zero-point": -0.16, "spin–orbit": 0.01}}, {"dissociative ionisation": "e⁻ + MoCp(OH) → Mo(OH)⁺ + Cp + 2 e⁻", "eV": {"ωB97M-V": 11.49, "PBE0-D3(BJ)": 11.53, "r²SCAN-D4": 11.54, "B2GP-PLYP-D3(BJ)": 11.82, "CCSD(T)": 11.84}, "agreement": "They agree on its sign, and span 0.35 eV (3% of ωB97M-V's).", "of_which_eV": {"zero-point": -0.16, "spin–orbit": -0.01}, "dissociation_energy_of_MoCp(OH)⁺_into_these_in_ωB97M-V_eV": 5.31}, {"dissociative ionisation": "e⁻ + MoCp(OH) → Mo(OH) + Cp⁺ + 2 e⁻", "eV": {"ωB97M-V": 12.42, "PBE0-D3(BJ)": 12.2, "r²SCAN-D4": 11.98, "B2GP-PLYP-D3(BJ)": 12.54, "CCSD(T)": 12.65}, "agreement": "They agree on its sign, and span 0.67 eV (5% of ωB97M-V's).", "of_which_eV": {"zero-point": -0.08, "spin–orbit": 0.01}, "dissociation_energy_of_MoCp(OH)⁺_into_these_in_ωB97M-V_eV": 6.23}, {"dissociative attachment": "e⁻ + MoCp(OH) → Mo(OH)⁻ + Cp", "eV": {"ωB97M-V": 3.36, "PBE0-D3(BJ)": 3.45, "r²SCAN-D4": 3.29, "B2GP-PLYP-D3(BJ)": 3.72, "CCSD(T)": 3.45}, "agreement": "They agree on its sign, and span 0.43 eV (13% of ωB97M-V's).", "of_which_eV": {"zero-point": -0.17, "spin–orbit": 0.0}, "dissociation_energy_of_MoCp(OH)⁻_into_these_in_ωB97M-V_eV": 3.68}, {"dissociative attachment": "e⁻ + MoCp(OH) → Mo(OH) + Cp⁻", "eV": {"ωB97M-V": 2.32, "PBE0-D3(BJ)": 2.23, "r²SCAN-D4": 2.09, "B2GP-PLYP-D3(BJ)": 2.52, "CCSD(T)": 2.44}, "agreement": "They agree on its sign, and span 0.43 eV (19% of ωB97M-V's).", "of_which_eV": {"zero-point": -0.16, "spin–orbit": 0.01}, "dissociation_energy_of_MoCp(OH)⁻_into_these_in_ωB97M-V_eV": 2.64}, {"ion pair": "e⁻ + MoCp(OH) → Mo(OH)⁺ + Cp⁻ + e⁻", "eV": {"ωB97M-V": 9.71, "PBE0-D3(BJ)": 9.8, "r²SCAN-D4": 9.85, "B2GP-PLYP-D3(BJ)": 9.98, "CCSD(T)": 10.02}, "agreement": "They agree on its sign, and span 0.31 eV (3% of ωB97M-V's).", "of_which_eV": {"zero-point": -0.16, "spin–orbit": -0.01}}]}, {"parts": [{"species": "MoCp", "name": "(cyclopentadienyl)molybdenum", "spins": {"MoCp": "sextet", "MoCp⁺": "triplet", "MoCp⁻": "septet"}, "in_ωB97M-V_eV": {"adiabatic ionisation energy": 5.75, "adiabatic electron affinity": 0.94}}, {"species": "OH", "name": "hydroxyl radical", "spins": {"OH": "doublet", "OH⁺": "triplet", "OH⁻": "singlet"}, "in_ωB97M-V_eV": {"adiabatic ionisation energy": 12.98, "adiabatic electron affinity": 1.7}}], "thresholds": [{"bond dissociation energy at 0 K": "MoCp(OH) → MoCp + OH", "eV": {"ωB97M-V": 5.34, "PBE0-D3(BJ)": 5.23, "r²SCAN-D4": 5.23, "B2GP-PLYP-D3(BJ)": 5.52, "CCSD(T)": 5.48}, "agreement": "They agree on its sign, and span 0.29 eV (5% of ωB97M-V's).", "of_which_eV": {"zero-point": -0.14, "spin–orbit": -0.01}}, {"dissociative ionisation": "e⁻ + MoCp(OH) → MoCp⁺ + OH + 2 e⁻", "eV": {"ωB97M-V": 11.09, "PBE0-D3(BJ)": 11.02, "r²SCAN-D4": 11.16, "B2GP-PLYP-D3(BJ)": 11.15, "CCSD(T)": 11.25}, "agreement": "They agree on its sign, and span 0.23 eV (2% of ωB97M-V's).", "of_which_eV": {"zero-point": -0.11, "spin–orbit": -0.01}, "dissociation_energy_of_MoCp(OH)⁺_into_these_in_ωB97M-V_eV": 4.9}, {"dissociative ionisation": "e⁻ + MoCp(OH) → MoCp + OH⁺ + 2 e⁻", "eV": {"ωB97M-V": 18.32, "PBE0-D3(BJ)": 18.18, "r²SCAN-D4": 18.22, "B2GP-PLYP-D3(BJ)": 18.45, "CCSD(T)": 18.4}, "agreement": "They agree on its sign, and span 0.27 eV (1% of ωB97M-V's).", "of_which_eV": {"zero-point": -0.18, "spin–orbit": -0.01}, "dissociation_energy_of_MoCp(OH)⁺_into_these_in_ωB97M-V_eV": 12.13}, {"dissociative attachment": "e⁻ + MoCp(OH) → MoCp⁻ + OH", "eV": {"ωB97M-V": 4.4, "PBE0-D3(BJ)": 4.26, "r²SCAN-D4": 4.16, "B2GP-PLYP-D3(BJ)": 4.57, "CCSD(T)": 4.36}, "agreement": "They agree on its sign, and span 0.41 eV (9% of ωB97M-V's).", "of_which_eV": {"zero-point": -0.16, "spin–orbit": 0.01}, "dissociation_energy_of_MoCp(OH)⁻_into_these_in_ωB97M-V_eV": 4.72}, {"dissociative attachment": "e⁻ + MoCp(OH) → MoCp + OH⁻", "eV": {"ωB97M-V": 3.64, "PBE0-D3(BJ)": 3.65, "r²SCAN-D4": 3.61, "B2GP-PLYP-D3(BJ)": 3.78, "CCSD(T)": 3.7}, "agreement": "They agree on its sign, and span 0.17 eV (5% of ωB97M-V's).", "of_which_eV": {"zero-point": -0.14, "spin–orbit": -0.01}, "dissociation_energy_of_MoCp(OH)⁻_into_these_in_ωB97M-V_eV": 3.96}, {"ion pair": "e⁻ + MoCp(OH) → MoCp⁺ + OH⁻ + e⁻", "eV": {"ωB97M-V": 9.38, "PBE0-D3(BJ)": 9.44, "r²SCAN-D4": 9.54, "B2GP-PLYP-D3(BJ)": 9.41, "CCSD(T)": 9.47}, "agreement": "They agree on its sign, and span 0.16 eV (2% of ωB97M-V's).", "of_which_eV": {"zero-point": -0.11, "spin–orbit": -0.01}}]}], "notes": ["In ωB97M-V the lowest dissociative ionisation here is e⁻ + MoCp(OH) → MoCp⁺ + OH + 2 e⁻, at 11.09 eV. It's the lowest in the other methods too.", "In ωB97M-V the lowest dissociative attachment here is e⁻ + MoCp(OH) → Mo(OH) + Cp⁻, at 2.32 eV. It's the lowest in the other methods too."]}, "structures": [{"species": "MoCp(OH)", "spin": "triplet", "⟨S²⟩_in_ωB97M-V": 2.01, "spins_relaxed": ["singlet", "triplet", "quintet"], "electronic_energies_of_other_low_spins_over_this_one_eV": {"singlet": {"ωB97M-V": 0.22, "PBE0-D3(BJ)": 0.24, "r²SCAN-D4": 0.25, "B2GP-PLYP-D3(BJ)": 0.23, "note": "This is a mixture of spins (⟨S²⟩ is 0.99 in ωB97M-V), so the pure singlet's gap may differ much. It's probably about twice as large."}}, "starts_relaxed": {"by the learned potential": 102, "by DFT": 3}, "in_ωB97X-D3(BJ)": {"parts": [{"part": "Mo", "count": 1, "Hirshfeld_charge_e": 0.42, "Hirshfeld_spin": 1.77}, {"part": "Cp", "count": 1, "distances_Å": {"Mo–C": [2.168, 2.177, 2.257, 2.272, 2.324]}, "Hirshfeld_charge_e": -0.19, "Hirshfeld_spin": 0.19}, {"part": "OH", "count": 1, "distances_Å": {"Mo–O": 1.877}, "Hirshfeld_charge_e": -0.23, "Hirshfeld_spin": 0.04}], "angles_degrees": {"Cp–Mo–O": [175]}, "zero_point_energy_eV": 2.621, "atoms_Å": "Mo 0.000 0.000 0.000; C 2.155 -0.401 0.773; C 2.206 0.192 -0.512; C 1.502 -0.660 -1.432; C 1.009 -1.796 -0.678; C 1.420 -1.612 0.690; H 2.550 0.039 1.689; H 2.687 1.139 -0.755; H 1.435 -0.521 -2.510; H 0.509 -2.674 -1.085; H 1.212 -2.287 1.520; O -1.712 0.764 0.093; H -2.625 1.002 -0.067"}}, {"species": "MoCp(OH)⁺", "spin": "quartet", "⟨S²⟩_in_ωB97M-V": 3.77, "spins_relaxed": ["doublet", "quartet"], "electronic_energies_of_other_low_spins_over_this_one_eV": {"doublet": {"ωB97M-V": 0.4, "PBE0-D3(BJ)": 0.49, "r²SCAN-D4": 0.49, "B2GP-PLYP-D3(BJ)": 0.49, "note": "This is a mixture of spins (⟨S²⟩ is 1.33 in ωB97M-V), so the pure doublet's gap may differ much."}}, "starts_relaxed": {"by the learned potential": 44, "by DFT": 4}, "in_ωB97X-D3(BJ)": {"parts": [{"part": "Mo", "count": 1, "Hirshfeld_charge_e": 0.78, "Hirshfeld_spin": 2.76}, {"part": "Cp", "count": 1, "distances_Å": {"Mo–C": [2.295, 2.296, 2.299, 2.301, 2.302]}, "Hirshfeld_charge_e": 0.32, "Hirshfeld_spin": 0.2}, {"part": "OH", "count": 1, "distances_Å": {"Mo–O": 1.829}, "Hirshfeld_charge_e": -0.1, "Hirshfeld_spin": 0.04}], "angles_degrees": {"Cp–Mo–O": [179]}, "zero_point_energy_eV": 2.684, "atoms_Å": "Mo 0.000 0.000 0.000; C 2.112 -0.359 0.844; C 2.246 0.211 -0.454; C 1.685 -0.699 -1.395; C 1.205 -1.832 -0.678; C 1.469 -1.621 0.706; H 2.432 0.099 1.782; H 2.687 1.182 -0.686; H 1.623 -0.549 -2.474; H 0.710 -2.703 -1.111; H 1.211 -2.302 1.519; O -1.644 0.785 0.160; H -2.516 1.190 0.234"}}, {"species": "MoCp(OH)⁻", "spin": "doublet", "⟨S²⟩_in_ωB97M-V": 0.76, "spins_relaxed": ["doublet", "quartet", "sextet"], "starts_relaxed": {"by the learned potential": 66, "by DFT": 7}, "in_ωB97X-D3(BJ)": {"parts": [{"part": "Mo", "count": 1, "Hirshfeld_charge_e": 0.04, "Hirshfeld_spin": 0.87}, {"part": "Cp", "count": 1, "distances_Å": {"Mo–C": [2.165, 2.188, 2.262, 2.302, 2.347]}, "Hirshfeld_charge_e": -0.71, "Hirshfeld_spin": 0.13}, {"part": "OH", "count": 1, "distances_Å": {"Mo–O": 1.92}, "Hirshfeld_charge_e": -0.34, "Hirshfeld_spin": 0.0}], "angles_degrees": {"Cp–Mo–O": [173]}, "zero_point_energy_eV": 2.579, "atoms_Å": "Mo 0.000 0.000 0.000; C 2.180 -0.457 0.739; C 2.234 0.146 -0.538; C 1.487 -0.668 -1.459; C 0.967 -1.802 -0.710; C 1.406 -1.645 0.659; H 2.598 -0.034 1.654; H 2.742 1.082 -0.773; H 1.441 -0.526 -2.540; H 0.478 -2.684 -1.127; H 1.214 -2.332 1.484; O -1.759 0.761 0.099; H -2.680 0.906 -0.103"}}], "notes_on_the_results": {"doubts": ["CCSD(T) is unsure, since its triples move it by 0.64 eV for e⁻ + MoCp(OH) → Mo(OH) + Cp⁺ + 2 e⁻ (and over 0.6 eV for 1 more threshold).", "In the reference determinant of B2GP-PLYP-D3(BJ), MoCp(OH)⁻ is a mixture of spins (⟨S²⟩ is 1.63, against 0.75 for a pure doublet), which makes B2GP-PLYP-D3(BJ) less sure.", "In B2GP-PLYP-D3(BJ), MoCp(OH)⁻ slid away from the electronic state that it started in.", "In the reference determinant of CCSD(T), MoCp(OH)⁻ at the neutral's structure is a mixture of spins (⟨S²⟩ is 0.94, against 0.75 for a pure doublet), which makes CCSD(T) and B2GP-PLYP-D3(BJ) less sure.", "In B2GP-PLYP-D3(BJ), MoCp(OH)⁻ at the neutral's structure slid away from the electronic state that it started in."]}, "run_times": ["search over shapes, conformers and spins, with the learned potential OrbMol-v2, 3 runs (3 to 13 atoms): 14 to 77 s each on 4 vCPUs (AMD EPYC, Intel Xeon).", "ωB97X-D3(BJ) relaxations of a neutral species, with its vibrations, and its single points in four functionals and with spin–orbit coupling, and its ions at that structure, its Hartree–Fock orbitals and its dipole in small fields, in PySCF, 2 runs (11 to 13 atoms): 1,781 to 1,822 s each on 8 vCPUs (AMD EPYC).", "CCSD(T) in a quadruple-zeta basis, in PySCF, 12 runs (11 to 13 atoms): 1,171 to 6,460 s each on 16 vCPUs (AMD EPYC, Intel Xeon).", "search over the ions' shapes, conformers and spins, with the learned potential OrbMol-v2, 4 runs (3 to 13 atoms): 19 to 75 s each on 4 vCPUs (AMD EPYC, Intel Xeon).", "ωB97X-D3(BJ) relaxations of a cation, with its vibrations, and its single points in four functionals and with spin–orbit coupling, in PySCF, 2 runs (11 to 13 atoms): 815 to 1,416 s each on 8 vCPUs (AMD EPYC).", "ωB97X-D3(BJ) relaxations of an anion, with its vibrations, and its single points in four functionals and with spin–orbit coupling, in PySCF, 2 runs (11 to 13 atoms): 919 to 2,725 s each on 8 vCPUs (AMD EPYC).", "ωB97X-D3(BJ) relaxations of a neutral species, with its vibrations, and its single points in four functionals and with spin–orbit coupling, and its ions at that structure, its Hartree–Fock orbitals and its dipole in small fields, in PySCF, 3 runs (2 to 10 atoms): 21 to 519 s each on 4 vCPUs (AMD EPYC).", "CCSD(T) in a quadruple-zeta basis, in PySCF, 6 runs (3 to 10 atoms): 58 to 487 s each on 8 vCPUs (AMD EPYC, Intel Xeon).", "ωB97X-D3(BJ) relaxations of a cation, with its vibrations, and its single points in four functionals and with spin–orbit coupling, in PySCF, 3 runs (2 to 10 atoms): 16 to 537 s each on 4 vCPUs (AMD EPYC, Intel Xeon).", "ωB97X-D3(BJ) relaxations of an anion, with its vibrations, and its single points in four functionals and with spin–orbit coupling, in PySCF, 3 runs (2 to 10 atoms): 16 to 441 s each on 4 vCPUs (AMD EPYC, Intel Xeon).", "CCSD(T) in a quadruple-zeta basis, in PySCF, 3 runs (2 atoms): 8 s each on 4 vCPUs (AMD EPYC)."]}